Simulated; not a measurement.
{"formula": "CaGe(BO3)2", "space_group": "R-3", "property": "point defect", "of": {"defect": "Ge vacancy"}, "method": {"name": "r²SCAN supercell at one k-point, searched from several starting structures in PBEsol, corrected for its size, and set against HSE06's band edges", "program": "VASP 6.6.1, with our DFT code for the band edges and the permittivity, and pydefect 0.10.1 for the correction"}, "notes": ["Charges from +4 to −4 were calculated, in a supercell of 110 atoms whose images lie 10.8 Å apart. There, at one mean-value k-point, away from Γ, VASP relaxed 67 defect structures with PBEsol, and then, with r²SCAN, the best at each charge that the defect held. A relaxation stops, often at its first step in the second functional, once it is predicted to gain under 4 meV more in the first or 8 meV in the second, and that gain is counted. One that runs out of steps may have up to 50 meV left. The size correction (after Kumagai and Oba) uses a static permittivity of 7.5 to 9.4 by axis.", "Only the nearest neighbours are listed, so longer bonds may be left out.", "The remaining notes are on the crystal's structure and ground state.", "The gap in r²SCAN is typically 20 to 30% too narrow, by our tests."], "caution": "Some of these results are doubtful; see the notes after them.", "structure": {"cell": {"a": 4.708, "c": 15.637}, "sites": [["Ca", "3a", 0, 0, 0], ["Ge", "3b", 0, 0, 0.5], ["B", "6c", 0, 0, 0.2335], ["O", "18f", 0.0207, 0.4013, 0.9042]], "relaxed_in": "r²SCAN", "starting_structure": "a calculated one, made by putting other elements into a structure from the Materials Project or the Crystallography Open Database and relaxing it with the learned potential PET-OMat"}, "values": {"stable_charges": null, "transition_levels": null, "formation_energy_with_fermi_level_at_valence_band_top_eV": null, "formation_energy_with_fermi_level_in_mid_gap_eV": null}, "ground_state": {"method": "r²SCAN", "program": "our DFT code", "energy_above_hull_meV_per_atom": 6, "magnetic_order": "none"}, "notes_on_the_results": {"notes": ["The band edges are HSE06's, by our DFT code, 6.7 eV apart. Aligned by the mean electrostatic potential, HSE06's valence-band top lies 0.87 eV below r²SCAN's, and its conduction-band bottom 0.34 eV above r²SCAN's, whose gap is 5.49 eV with the supercell's settings. Unless it is said below, a deep level stays put while those edges move, so its depth changes by that edge's shift.", "The defect's levels aren't settled, since at a charge of +3, −1 and −3 a run didn't finish or didn't settle.", "The study goes on without counting those runs of the defect, so none of the numbers below is settled. As the Fermi level rises through the gap, the defect's charge goes from +4 to +3, then +1, then 0, then −1, then −2, then −3, then −4. (+4/+3) lies 0.64 eV above the valence-band top and 6.06 eV below the conduction-band bottom. (+3/+1) lies 1.01 eV above the valence-band top and 5.69 eV below the conduction-band bottom. It takes more than one electron at once (negative U), and there the charge +2 lies 0.38 eV higher. (+1/0) lies 1.82 eV above the valence-band top and 4.88 eV below the conduction-band bottom. (0/−1) lies 2.36 eV above the valence-band top and 4.34 eV below the conduction-band bottom. (−1/−2) lies 2.53 eV above the valence-band top and 4.17 eV below the conduction-band bottom. (−2/−3) isn't settled: it comes out 2.61 eV above the valence-band top and 4.09 eV below the conduction-band bottom, but would move towards the trapped hole's level by as much as that one is too deep. The crossing (−2/−4) doesn't depend on that, and lies 3.32 eV above the valence-band top. (−3/−4) lies 4.02 eV above the valence-band top and 2.68 eV below the conduction-band bottom: its hole traps itself on a single O (one with 1 B and 2 Ca neighbours). That comes from the closed shell's own orbital, counted from the band edge, which avoids the self-interaction that spreads such a carrier. This level moves with that edge, so HSE06's shift is no part of its depth.", "At a charge of −4, its 6 nearest O (at first 1.89 Å away) move about 0.45 Å outwards. At a charge of −2, one O atom nearby moves 1.5 Å, and then has 1 B at 1.40 Å and 1 O at 1.46 Å, while one other O atom moves 0.8 Å away from the site. At a charge of −1, with one unpaired electron and 71% of the atoms' spin on two O, one O atom nearby moves 1.6 Å, and then has 1 B at 1.41 Å and 1 O at 1.45 Å. At a charge of 0, one O atom nearby moves 1.5 Å towards the site, and then has 2 O at 1.45 Å. At a charge of +1, with one unpaired electron and 72% of the atoms' spin on two O, one O atom nearby moves 1.5 Å towards the site, and then has 2 O at 1.46 Å. At a charge of −3 the defect has the trapped hole. 79% of its orbital is on one O, with 12% on another O nearby. The first O's bond to B, of 1.30 Å, lengthens by 0.05 Å, and its 2 bonds to Ca, of 2.15 to 2.61 Å, lengthen by between 0.15 and 0.74 Å. The O moves 0.62 Å relative to those neighbours.", "Formation energy, not settled: 6.39 eV with the Fermi level in mid-gap (4.45 eV at the valence-band top and −6.34 eV at the conduction-band bottom), under the conditions of growth that favour the defect most, with a chemical potential, counted from the element at 0 K, of −3.25 eV for Ge, in equilibrium with O₂ gas at 1000 K and 1 bar and solid GeO₂ from the Materials Project. Under the conditions that favour it least, it costs 3.25 eV more. Where the energy is below zero, the defect would form until it had moved the Fermi level. These energies put the crystal 6 meV per atom above its competing phases of other formulas, which is within the functional's error, so it is taken as level with them, which narrows the chemical potentials' range or fixes them.", "At a charge of −3 the defect can capture an electron from the conduction-band bottom, which frees 2.68 eV. Its luminescence isn't settled, since its levels aren't, so these numbers are only for information. The atoms then move, by 3.8 amu^½ Å in mass-weighted distance, and give 1.43 eV to phonons, so the emission peaks at 1.25 eV. Of that relaxation, 0.42 eV is the correction for the cell's size, mostly for the ions' polarisation beyond it. The motion and its forces are only those within the cell. By the forces that set off that motion, the phonons' mean energy is 98 meV, and so the Huang–Rhys factor is 15. That makes the band 0.88 eV wide at half its height in the cold, and 0.90 eV at 300 K. The two states' parabolas cross 0.28 eV up, which is the classical barrier to capture without light. Any error in HSE06's gap passes into these energies.", "At a charge of +3, −1 and −3 at least one starting structure didn't settle, or rearranged the whole cell, and is left out. At a charge of −2 or above, the vacancy's holes can bond the anions around it in many ways. So further starting structures brought those anions together, or moved one towards the empty site. The most promising new structures, if any, were also relaxed in r²SCAN, and count where it finds them clearly lower. A still lower one isn't ruled out."], "on_the_method": {"known_error": "This sort of defect wasn't checked systematically, but donors' levels deeper than 0.1 eV were 0.4 eV from measured ones on average, and anion vacancies' 0.6 eV; formation energies were 0.5 eV off for Schottky and Frenkel pairs, nearly all in halides, and a like calculation of neutral oxygen vacancies was 0.8 eV off."}}, "run_times": {"this_property": ["Our DFT code, r²SCAN single point (10 atoms, 100 k-points): 3 s on 4 vCPUs (Intel Xeon 6975P-C).", "Our DFT code, HSE06 single point with band energies (10 atoms, 4×4×4 k-mesh, bands at 1 k-point): 20 s on 16 vCPUs (Intel Xeon).", "Our DFT code, r²SCAN single point with band energies (10 atoms, 196 k-points, bands at 4 k-points): 4 s on 4 vCPUs (AMD EPYC).", "Our DFT code, r²SCAN DFPT Γ-point phonons, permittivity and Born charges with their ground state (10 atoms, 100 k-points, further k-points of its own for the field's response): 17 s on 4 vCPUs (Intel Xeon 6975P-C).", "pydefect, finite-size charge corrections, 75 runs: 2 to 4 s each on 4 vCPUs, summing to 3.2 min.", "Its runs, timed or not, include those on the perfect crystal, and any on an element, but not those behind its hull of competing phases."]}}